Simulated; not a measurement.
{"formula": "Ag6SeSF2", "space_group": "P1", "property": "band gap", "method": {"name": "HSE06, without phonons or spin–orbit coupling, but for the values that name the coupling", "program": "dft", "known_error": "In our tests on 80 compounds of Cu or Ag, HSE06 missed the measured gap by 0.35 eV on average, and was usually too narrow."}, "notes": ["HSE06's band edges were sought on its k-mesh, at points where the ground state's bands lie at or near their edges, and where its own levels pointed to a narrower gap. So a place that symmetry doesn't fix is usually taken from those bands, and is only rough.", "Coordinates of k are in the reciprocal axes of the conventional cell."], "structure": {"cell": {"a": 6.123, "b": 6.396, "c": 6.385, "alpha": 61.15, "beta": 64.39, "gamma": 62.47}, "sites": [["Ag", "1a", 0, 0, 0], ["Ag", "1a", 0.0258, 0.6277, 0.8346], ["Ag", "1a", 0.0957, 0.4034, 0.5078], ["Ag", "1a", 0.3201, 0.8047, 0.3064], ["Ag", "1a", 0.5473, 0.837, 0.6215], ["Ag", "1a", 0.6477, 0.2969, 0.3427], ["Se", "1a", 0.3668, 0.1815, 0.8189], ["S", "1a", 0.7907, 0.6831, 0.2613], ["F", "1a", 0.6752, 0.4451, 0.9342], ["F", "1a", 1.0003, 0.0489, 0.5359]], "relaxed_in": "r²SCAN", "starting_structure": "a calculated one from the Alexandria database"}, "values": {"band_gap_eV": 1.29, "gap_type": "indirect", "valence_top_at": "near k = (0.49, −0.21, 0.29)", "conduction_bottom_at": "Γ", "least_direct_gap_eV": 1.89, "least_direct_gap_at": "near k = (0.06, 0.1, 0.09)", "band_gap_with_spin_orbit_eV": 1.27}, "ground_state": {"method": "r²SCAN", "program": "dft", "energy_above_hull_meV_per_atom": 17, "band_gap_eV": 0.73, "magnetic_order": "none"}, "notes_on_the_results": {"notes": ["The gap with spin–orbit coupling is HSE06's, less the 0.02 eV that the coupling takes from the gap in r²SCAN on this structure."]}, "run_times": {"this_property": ["HSE06 single point with band energies (10 atoms, 100 k-points, bands at 10 k-points): 72 s on 16 vCPUs (AMD EPYC).", "r²SCAN+SOC single point with band energies (10 atoms, 100 k-points, with a search for the band edges over many further k-points): 72 s on 16 vCPUs (AMD EPYC).", "Together these used 38 vCPU-minutes.", "Of these, the runs added for a study of the band edges with spin–orbit coupling (methods run: r²SCAN+SOC) used 19 vCPU-minutes.", "A calculation may also rest on runs that weren't added for it."]}}